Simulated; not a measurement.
{"formula": "Pr2SnS5", "space_group": "Pbam", "property": "dielectric response", "method": {"name": "r²SCAN perturbation theory, at 0 K", "program": "our DFT code", "known_error": "In our tests against measurements, in r²SCAN, electronic permittivities were typically 5% off (81 crystals), but no tested crystal had 4f in the core without being an oxide."}, "notes": ["The values leave out spin–orbit coupling.", "The remaining notes are on the crystal's structure and ground state.", "Pr is calculated as trivalent, with its 4f electrons held in the core, so their moment and levels are left out. Its PAW file is pslibrary's, regenerated with an added f projector that was set by agreement with VASP.", "The ground state's values with spin–orbit coupling are our DFT code's without it, plus the changes that VASP finds in r²SCAN, since our DFT code can't add it with our PAW files that hold 4f electrons in the core."], "caution": "Some of these results are doubtful; see the notes after them.", "values": {"static_permittivity": null, "electronic_permittivity": null, "ionic_permittivity": null, "refractive_index": null, "principal_refractive_indices": null, "birefringence": null, "reflectance_below_the_gap": null, "electronic_polarisability_Å3_per_formula_unit": null, "static_permittivity_tensor": null, "electronic_permittivity_tensor": null, "born_charges_e": null, "infrared_active_frequencies_cm-1": null, "permittivity_that_each_adds": null, "other_optical_frequencies_cm-1": null, "highest_polar_longitudinal_frequency_cm-1": null}, "structure": {"cell": {"a": 7.935, "b": 11.381, "c": 3.97}, "sites": [["Pr", "4g", 0.0603, 0.3293, 0], ["Sn", "2b", 0, 0, 0.5], ["S", "2d", 0, 0.5, 0.5], ["S", "4g", 0.1811, 0.0776, 0], ["S", "4h", 0.1532, 0.8017, 0.5]], "relaxed_in": "r²SCAN", "starting_structure": "a measured one from the Crystallography Open Database"}, "ground_state": {"method": "r²SCAN", "program": "our DFT code", "energy_above_hull_meV_per_atom": 0, "magnetic_order_without_4f_moments": "none"}, "notes_on_the_results": {"notes": ["The k-mesh may be coarse for the vibrations. It wasn't refined further, since a small error in their forces would change the static permittivity by under 4%.", "The numbers that follow are only as calculated, and are too unsure to count as results. In r²SCAN the least direct gap is only 0.27 eV, under our limit of 0.3 eV, below which the response to a field may not be converged.", "Electronic permittivity ε∞, with the ions held: 10.27 along a, 9.31 along b and 9.72 along c, with a mean of 9.77. Well below the gap and above the vibrations, the mean gives a refractive index of 3.125, and the birefringence is 0.154. The least direct gap is only 0.27 eV in r²SCAN, whose gaps are usually too narrow, so the electronic permittivity and the figures that grow with it may be too large. In our tests r²SCAN's ε∞ was 7% above measurement in GaAs, but 29% in Cu₂O, whose band edge has d states.", "Born charges in e, as means over directions: Pr +4.28, Sn +4.54 (principal values +3.78, +4.46 and +5.37), S1 −3.06 (principal values −3.63, −3.60 and −1.95), S2 −2.36 (principal values −2.77, −2.47 and −1.85), S3 −2.66 (principal values −2.87, −2.66 and −2.43).", "Static permittivity, with the ions free and the cell held: 27.3 along a, 22.2 along b and 20.9 along c, with a mean of 23.5. Of the 13.7 that the ions add to the mean permittivity, 2.80 comes from the vibration at 90 cm⁻¹ (kinetic energy 43% Pr, 30% Sn and 27% S), 2.62 from that at 188 cm⁻¹ (81% S and 13% Pr) and 1.20 from that at 146 cm⁻¹ (74% S and 22% Sn). The lowest vibration that adds 0.1 or more is at 48 cm⁻¹ (57% Pr, 23% S and 20% Sn), and adds 0.15. The polar vibrations' mean frequency, weighted by what each adds and taken over inverse squares, is 128 cm⁻¹.", "Optical vibrations at Γ, without the longitudinal shift, run from 36 to 334 cm⁻¹, and number 45. The lowest optical vibration's kinetic energy is 83% Pr and 17% S, and the highest one's 85% S and 10% Sn. With the field that a long polar wave brings, the highest frequency in any direction is 335 cm⁻¹.", "The remaining notes are on the crystal's structure and ground state.", "The ground state's band edges weren't searched for again with spin–orbit coupling, so its gap with that may be too wide.", "In r²SCAN, a gap as narrow as this crystal's is often half the real one, or less."]}, "run_times": {"this_property": ["Our DFT code, r²SCAN DFPT Γ-point phonons, permittivity and Born charges with their ground state (16 atoms, 120 k-points, 1,600-point k-mesh for the field's response in a reduced basis): 19 min on 16 vCPUs (AMD EPYC).", "Our DFT code, r²SCAN DFPT permittivity and Born charges with their ground state (16 atoms, 432 k-points, 5,760-point k-mesh for the field's response in a reduced basis): 11 min on 32 vCPUs (AMD EPYC).", "Together these used 11 vCPU-hours."]}}